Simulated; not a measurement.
{"formula": "NaLuAs2O7", "space_group": "C2", "property": "electric field gradients and quadrupole couplings", "method": {"name": "r²SCAN", "program": "dft", "known_error": "In our tests on 74 crystals, 83 quadrupole couplings of various elements lay typically 10% from the measured ones, and within 25% four times in five, though small ones can be far off."}, "notes": ["The gradients are for atoms at rest. Vzz is the tensor's principal value of largest size. A coupling is the size of eQVzz/h, for the isotope's tabulated quadrupole moment Q (Stone, IAEA, INDC(NDS)-0833, 2021). A site's number counts its element's sites in the structure's order.", "Spin–orbit coupling is left out, which can move the gradients at and beside Lu. In our tests it moved some heavy elements' by next to nothing, and Bi's in Bi₂Se₃ by over half.", "The remaining notes are on the crystal's structure and ground state.", "The gap in r²SCAN is typically 20 to 30% too narrow, by our tests."], "structure": {"cell": {"a": 7.07, "b": 9.025, "c": 4.923, "beta": 102.11}, "sites": [["Na", "2a", 0, 0, 0], ["Lu", "2a", 0, 0.6154, 0], ["As", "4c", 0.213, 0.2869, 0.4144], ["O", "2b", 0, 0.2188, 0.5], ["O", "4c", 0.1268, 0.7981, 0.2852], ["O", "4c", 0.1761, 0.4493, 0.2528], ["O", "4c", 0.2444, 0.6507, 0.7949]], "relaxed_in": "r²SCAN", "starting_structure": "a calculated one from the Open Quantum Materials Database"}, "values": {"sites": {"Na": {"Vzz_1e21_V_per_m2": 1.62, "asymmetry": 0.44, "isotope": "23Na", "quadrupole_coupling_size_MHz": 4.07, "highest_NQR_line_MHz": 2.1}, "Lu": {"Vzz_1e21_V_per_m2": 5.07, "asymmetry": 0.28, "isotope": "175Lu", "quadrupole_coupling_size_MHz": 428, "highest_NQR_line_MHz": 90.9}, "As": {"Vzz_1e21_V_per_m2": 13.1, "asymmetry": 0.11, "Vzz_axis": "towards a neighbouring O", "isotope": "75As", "quadrupole_coupling_size_MHz": 98.2, "highest_NQR_line_MHz": 49.2}, "O1": {"Vzz_1e21_V_per_m2": 15.2, "asymmetry": 0.49, "isotope": "17O", "quadrupole_coupling_size_MHz": 9.42, "highest_NQR_line_MHz": 2.71}, "O2": {"Vzz_1e21_V_per_m2": 13.7, "asymmetry": 0.11, "isotope": "17O", "quadrupole_coupling_size_MHz": 8.46, "highest_NQR_line_MHz": 2.53}, "O3": {"Vzz_1e21_V_per_m2": 13.4, "asymmetry": 0.19, "isotope": "17O", "quadrupole_coupling_size_MHz": 8.31, "highest_NQR_line_MHz": 2.48}, "O4": {"Vzz_1e21_V_per_m2": 13.6, "asymmetry": 0.11, "isotope": "17O", "quadrupole_coupling_size_MHz": 8.4, "highest_NQR_line_MHz": 2.51}}}, "ground_state": {"method": "r²SCAN", "program": "dft", "energy_above_hull_meV_per_atom": 5, "magnetic_order": "none"}, "notes_on_the_results": {"notes": ["Among the atoms of As, Vzz lies along 2 different directions.", "By Löwdin's projections, As's p orbital along the axis of Vzz holds 0.65 electrons, and the two across it 0.66 each on average. These counts move charge from anions to cations, so they compare only between sites with like neighbours, and to about 0.03 electron. In our tests an imbalance of under 0.2 electron followed the gradient poorly."]}, "run_times": {"this_property": ["r²SCAN single point with electric field gradients (11 atoms, 288 k-points): 49 s on 4 vCPUs (Intel Xeon).", "r²SCAN single point (11 atoms, 288 k-points): 65 s on 4 vCPUs (Intel Xeon).", "Together these used 7.6 vCPU-minutes."]}}